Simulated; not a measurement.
{"formula": "BiAlO3", "space_group": "R3c", "property": "point defect", "of": {"defect": "interstitial O"}, "method": {"name": "HSE06 supercell at one k-point, with the atoms held where r²SCAN left them after a search in PBEsol, and corrected for its size", "program": "VASP 6.6.1, with our DFT code for the band gap and the permittivities, and pydefect 0.10.1 for the correction", "known_error": "This sort of defect wasn't checked systematically, but donors' levels deeper than 0.1 eV were 0.3 eV from measured ones on average, and anion vacancies' 0.5 eV."}, "notes": ["Charges from +4 to −2 were calculated, in a supercell of 80 atoms whose images lie 10.7 Å apart. There, at one mean-value k-point, away from Γ, VASP relaxed 23 defect structures with PBEsol, and then, with r²SCAN, the best at each charge that the defect held. A relaxation stops, often at its first step in the second functional, once it is predicted to gain under 4 meV more in the first or 8 meV in the second, and that gain is counted. One that runs out of steps may have up to 50 meV left. The size correction (after Kumagai and Oba) uses a static permittivity of 30 to 56 by axis.", "Each charge's spin was chosen in PBEsol, at a k-point that splits degenerate levels, so a higher one may be the true one. Only its likeliest places were calculated, so a lower one may have been missed. Only the nearest neighbours are listed, so longer bonds may be left out.", "In such a compound of Bi, HSE06's gap may be too wide as well as too narrow, and the levels' depths err with it.", "The remaining notes are on the crystal's structure and ground state.", "The measured crystal that matches it was made under high pressure, and may be only metastable at normal pressure.", "A real form can lie above another if it is made at high pressure or temperature. DFT can also misrank two forms, as r²SCAN puts rutile above anatase, and hcp Co above bcc.", "With spin–orbit coupling a gap in r²SCAN is usually too narrow, so it needn't be nearer the real one than the gap without."], "caution": "Some of these results are doubtful; see the notes after them.", "structure": {"cell": {"a": 5.373, "c": 13.358}, "sites": [["Bi", "6a", 0, 0, 0], ["Al", "6a", 0, 0, 0.2241], ["O", "18b", 0.1352, 0.3445, 0.295]], "relaxed_in": "r²SCAN", "starting_structure": "a measured one from the Crystallography Open Database"}, "values": {"host_band_gap_eV": 4.14, "stable_charges": null, "transition_levels": [{"charges": "+2/+1", "above_valence_band_eV": null, "below_conduction_band_eV": null}, {"charges": "+1/0", "above_valence_band_eV": 0.49, "below_conduction_band_eV": 3.65}, {"charges": "0/-2", "above_valence_band_eV": 2.72, "below_conduction_band_eV": 1.42}]}, "ground_state": {"method": "r²SCAN", "program": "our DFT code", "energy_above_hull_meV_per_atom": 53, "magnetic_order": "none"}, "notes_on_the_results": {"notes": ["VASP then ran HSE06 on six of the defect's structures and on the perfect cell, with the atoms held. Those are the states that were stable in r²SCAN or might become so, and the hybrid hasn't tested any other charge. The valence-band top is the perfect cell's highest level, moved by r²SCAN's step from its k-point to the true top, and the gap of 4.1 eV is HSE06's by our DFT code. These values leave out spin–orbit coupling, which narrows the ground state's gap by 0.43 eV.", "The study in r²SCAN has these doubts. At a charge of +2, but for the move of the valence-band top to HSE06's, holes are bound hardly more deeply than in the perfect crystal, if at all, and may lie on the host. So that charge isn't counted. Whether a charge more positive than +1 is stable isn't known, since that turns on an energy that this method can't give. The hybrid ran only on its structures, so a level beside a charge of +2 isn't settled here either.", "As the Fermi level rises through the gap, the defect's charge seems to go from +2 to +1, then 0, then −2. (+2/+1) isn't settled, and came out 0.31 eV above the valence-band top and 3.83 eV below the conduction-band bottom. (+1/0) lies 0.49 eV above the valence-band top and 3.65 eV below the conduction-band bottom. (0/−2) lies 2.72 eV above the valence-band top and 1.42 eV below the conduction-band bottom. It takes more than one electron at once (negative U), and there the charge −1 lies 0.64 eV higher.", "Counting from the valence-band top, the study from r²SCAN's energies, in the same gap, has (+2/+1) at 0.32 eV; (+1/0) at 0.91 eV; (0/−2) at 2.79 eV. Not all of that study's levels are settled.", "At a charge of −2, it has 2 Al at 1.92 to 1.99 Å, 3 O at 2.17 to 2.31 Å and 2 Bi at 2.19 to 2.22 Å, and one O atom has moved 0.9 Å away from it. At a charge of 0, it has 1 O at 1.44 Å. At a charge of +1, with one unpaired electron and 46% of the atoms' spin on two O, it has 1 O at 1.39 Å. At a charge of +2, it has 1 O at 1.43 Å.", "At a charge of +1, HSE06 leaves a force of 1.7 eV/Å, net of any in the perfect cell, on an atom, so that state might gain up to some tenths of an eV by relaxing.", "The remaining notes are on the crystal's structure and ground state.", "Another structure of this formula, one built by analogy with a form of BiGaO₃, in space group Pcca, lies 7 meV per atom below the crystal.", "Without spin–orbit coupling, a wide gap in r²SCAN of an oxide of Bi is typically within about 10% of the measured edge of absorption."]}, "run_times": {"this_property": ["Our DFT code, r²SCAN single point (10 atoms, 108 k-points): 6 s on 4 vCPUs (AMD EPYC).", "Our DFT code, HSE06 single point with band energies (10 atoms, 4×4×4 k-mesh, bands at 1 k-point): 13 s on 16 vCPUs (AMD EPYC).", "Our DFT code, r²SCAN single point with band energies (10 atoms, 196 k-points, bands at 4 k-points): 8 s on 4 vCPUs (AMD EPYC).", "Our DFT code, r²SCAN DFPT Γ-point phonons, permittivity and Born charges with their ground state (10 atoms, 108 k-points, further k-points of its own for the field's response): 13 s on 16 vCPUs (AMD EPYC).", "pydefect, finite-size charge corrections, 35 runs: 2 to 5 s each on 4 vCPUs, summing to 89 s.", "Its runs, timed or not, include those on the perfect crystal, and the semilocal search for the defect's structures."]}}